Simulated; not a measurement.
{"property": "migration barrier of a dopant or an impurity", "host": "InGaZnO4", "host_structure": "ordered crystalline", "guest": "Ge", "defect": "interstitial Ge", "charge": 2, "unpaired_electrons": 0, "choice_of_charge": "A rough first look in r²SCAN tried the charges +4, +2 and 0, and set aside 0, for which it had no lowest form that held its carriers. This one was taken as the lowest of the rest over part of the gap. It needn't be the stable one at a given Fermi level.", "definition": "The highest point of the lowest path that was found on which the guest can travel without end in at least one direction, counted from the defect's lowest form (a form is a relaxed local minimum), at a fixed charge and spin. As for diffusion in equilibrium, the path needn't pass through that form, though a guest that starts there has to get out of it first. The guest may take a host atom's site while that atom stays beside it (within 3.3 Å for the lowest form, unless the path has a lower one, and about 4.6 Å on the way, or 0.3 Å more in the larger cell). It leaves out the energy to form the defect, and any trapping at others.", "method": "Plane-wave PAW DFT in our DFT code, on the host's r²SCAN lattice, with the supercell fixed and all atoms free. Forms were relaxed from many starts and joined by climbing-image elastic bands, in r²SCAN at 420 eV, in 84 sites with one mean-value k-point. The search then went on from its low forms and hops in 252 sites with one mean-value k-point. In all it took 254 relaxations and 229 bands in r²SCAN. r²SCAN's barrier is from single points on the deciding structures, at 520 eV with 2×2×2 k-points. HSE06's adds to each of those the change from r²SCAN to HSE06 in the 84-site cell, where both relaxed the forms and the bands. HSE06 had no search of its own. The barrier has no spin polarisation. Single points at 420 eV, with the searches' k-points, then tested the lowest form and the highest saddle against r²SCAN's triplet and, if that lay under 2.5 eV above, against a start with opposite spins. Warnings about magnetism can come from those. A charged cell has a uniform background, and no correction, which would nearly cancel in a barrier. There is no zero-point, thermal, spin–orbit or added dispersion term.", "known_errors": "Against measured barriers of interstitials, r²SCAN missed 13 in covalent semiconductors, mostly silicon, by 0.11 eV on average (at worst 0.75 too low); 5 of H, Li and He in TiO₂, SnO₂ and In₂O₃ by 0.42 eV on average (at worst 1.15 too low); and 10 loosely measured ones, most in nitrides, by 0.43 eV on average (at worst 1.15 too low). HSE06 did about as well. None was of a halogen or in HfO₂, ZrO₂ or Al₂O₃, and a measured barrier can include trapping or be along a harder direction. The search can miss a lower form or path. A second one, with other random starts and twice the effort, moved 3 of 97 barriers by over 0.1 eV. VASP, on the same structures, came within 0.02 eV of 18 r²SCAN barriers of closed-shell defects in hosts with a gap, on average, and 0.11 at worst.", "migration_barrier_eV": {"r2SCAN": 1.54, "HSE06": 1.63}, "r2SCAN_barrier_is_for_travel": "along [0 1 0]", "directions": {"about": "These are r²SCAN's as relaxed, and those by extent count from form A. Directions and planes are in the conventional cell, and stand for their equivalents, which together may span more dimensions than one path does. All but the lowest had a lighter search, and so are upper bounds.", "r2SCAN_barriers_by_extent_of_travel_eV": {"along [0 1 0]": 1.54, "within the (0 0 1) plane": 1.67, "in all three dimensions": 3.84}}, "path": {"about": "Structures and energies here are r²SCAN's as relaxed, before the final single points, and energies count from form A. A letter stands for all of a form's copies by symmetry, and a hop may be taken either way. Up to five of the lowest forms are listed, with those on the path. Other atoms than those named may lie well off their sites.", "forms": {"A": {"r2SCAN_energy_eV": 0.0, "is": "Ge between the sites. Nearest to the guest are 4 O at 1.85 to 1.93 Å."}, "B": {"r2SCAN_energy_eV": 0.02, "is": "Ge between the sites, with a displaced In atom 2.4 Å from it. Nearest to the guest are 4 O at 1.82 to 1.99 Å."}, "C": {"r2SCAN_energy_eV": 0.37, "is": "Ge 0.3 Å from a site of Ga, with a displaced Ga atom 2.4 Å from it. Nearest to the guest are 3 O at 1.81 to 1.87 Å."}, "D": {"r2SCAN_energy_eV": 0.52, "is": "Ge on a site of Ga, with a displaced Ga atom 2.8 Å from it. Nearest to the guest are 5 O at 1.78 to 1.93 Å."}, "E": {"r2SCAN_energy_eV": 0.54, "is": "Ge 0.3 Å from a site of Zn, with a displaced Zn atom 2.5 Å from it. Nearest to the guest are 3 O at 1.83 to 1.95 Å."}, "F": {"r2SCAN_energy_eV": 0.75, "is": "Ge between the sites. Nearest to the guest are 4 O at 1.86 to 1.92 Å."}, "G": {"r2SCAN_energy_eV": 1.04, "is": "Ge between the sites. Nearest to the guest are 3 O at 1.84 to 1.87 Å."}, "H": {"r2SCAN_energy_eV": 1.11, "is": "Ge between the sites. Nearest to the guest are 3 O at 1.81 to 1.83 Å."}, "I": {"r2SCAN_energy_eV": 1.19, "is": "Ge between the sites. Nearest to the guest are 3 O at 1.82 to 1.91 Å."}, "J": {"r2SCAN_energy_eV": 1.2, "is": "Ge between the sites. Nearest to the guest are 4 O at 1.89 to 1.94 Å and 1 Zn at 2.28 Å."}}, "hops": [{"hop": 1, "between": ["H", "F"], "largest_moves": "Ge by 0.8 Å", "r2SCAN_energies_along_it_eV": [1.11, 1.17, 1.05, 0.81, 0.75]}, {"hop": 2, "between": ["H", "I"], "largest_moves": "O by 0.8 Å and Ge by 0.5 Å", "r2SCAN_energies_along_it_eV": [1.11, 1.17, 1.27, 1.22, 1.19]}, {"hop": 3, "between": ["I", "J"], "largest_moves": "Ge by 1.1 Å", "r2SCAN_energies_along_it_eV": [1.19, 1.31, 1.54, 1.27, 1.2], "is_the_highest": true}, {"hop": 4, "between": ["I", "G"], "largest_moves": "Ge by 0.7 Å", "r2SCAN_energies_along_it_eV": [1.19, 1.22, 1.13, 1.05, 1.04]}], "a_sequence_of_hops_that_repeats": [1, 2, 3, 3, 4, 4, 2, 1], "at_the_highest_saddle": "Nearest to the guest are 3 O at 1.81 to 1.87 Å.", "r2SCAN_top_of_the_lowest_path_found_that_passes_through_A_as_relaxed_eV": 1.84}, "r2SCAN_as_relaxed_by_sites_in_the_supercell_eV": {"84": 1.68, "252": 1.54, "84, for the larger cell's form and saddle": 1.61}, "structures": {"about": "The cells are the host's r²SCAN ones. The atoms are those within 4.5 Å of the guest, in Å from it, as r²SCAN relaxed them. The saddle needn't lie beside the lowest form.", "space_group": "P2/m (10)", "conventional_cell_ang": [[5.758, 0.0, 0.0], [0.0, 3.296, 0.0], [-2.003, 0.0, 8.598]], "supercell_ang": [[7.76, 9.887, -8.598], [7.76, -9.887, -8.598], [-9.513, 9.887, -8.598]], "lowest_form": ["Ge 0.00 0.00 0.00", "O 0.05 0.00 1.85", "O -1.91 0.00 0.00", "O 0.95 -1.67 0.09", "O 0.96 1.67 0.09", "In 0.02 0.00 -2.40", "Ga 1.01 1.78 2.04", "Ga 1.01 -1.78 2.04", "Zn -2.14 0.00 1.98", "O 2.14 -0.01 -2.44", "O -1.08 -1.82 -2.52", "O -1.09 1.82 -2.53", "In -0.03 3.31 -1.23", "In -0.03 -3.31 -1.23", "In -2.90 1.66 -1.20", "In -2.89 -1.67 -1.20", "In 2.91 1.64 -1.25", "In 2.91 -1.65 -1.25", "O -1.89 3.26 -0.20", "O -1.89 -3.27 -0.20", "O 3.81 0.00 -0.20", "O 0.00 3.35 2.13", "O 0.01 -3.35 2.12", "O 2.85 1.66 2.24", "O 2.85 -1.66 2.23", "O -3.01 1.71 2.20", "O -3.01 -1.71 2.20", "Zn 3.82 0.00 1.79", "Zn -1.96 3.32 1.79", "Zn -1.96 -3.32 1.79", "O 1.85 3.23 -2.22", "O 1.85 -3.24 -2.22", "O -3.79 0.00 -2.20", "O 0.93 1.61 4.00", "O 0.93 -1.61 4.00", "O -0.10 0.00 -4.48"], "highest_saddle": ["Ge 0.00 0.00 0.00", "O -1.17 1.04 0.92", "O 1.14 -0.46 1.39", "O -1.23 -0.37 -1.36", "Zn 1.73 -0.33 -1.44", "O -1.34 -1.96 0.76", "Ga -1.72 1.42 -1.56", "In -0.50 -0.44 2.79", "Ga -1.64 -2.20 -1.18", "O -0.60 2.86 -1.33", "O 1.40 2.81 0.91", "O 2.61 1.36 -1.56", "Zn 1.42 2.86 -1.08", "In 2.39 1.26 2.05", "In -0.48 2.89 1.95", "O 2.49 -2.07 -1.46", "O 0.51 1.39 3.23", "O 1.50 -0.39 -3.44", "In 2.38 -2.13 2.01", "Zn -0.52 -0.44 -3.77", "O 0.47 -2.27 3.21", "O -2.54 -0.43 3.04", "O -0.58 -3.72 -1.35", "O -1.57 1.29 -3.46", "O -3.51 1.32 -1.48", "O 1.41 -3.68 0.90", "Zn 1.41 -3.68 -1.09", "In -3.43 1.21 1.96", "In -0.51 -3.71 1.85", "O -1.51 -2.08 -3.31", "O -3.46 -2.14 -1.49", "In -3.38 -2.06 1.88", "O -4.33 -0.41 0.89", "O 3.34 -0.44 2.96"]}, "warnings_in_any_run_including_those_set_aside": {"cutoff_below_recommended": "The cutoff of 420 eV is below the recommended 500 eV.", "neb_end_point": "The last end point is at least 0.189 eV higher than another geometry on the same side of the energy maximum, so the barrier from this end point is underestimated.", "barrier_in_doubt": "The path is highest at an end point, so it has no barrier, to the accuracy of force_tolerance.", "lost_moment": "An atom or the cell lost its initial magnetic moment."}, "run_times": ["a first look at one charge, with several r²SCAN relaxations side by side, in our DFT code (85 atoms): 202 s on 16 vCPUs (AMD EPYC).", "a stretch of the search, which is many r²SCAN relaxations and elastic bands, in our DFT code, 8 runs (85 to 253 atoms): 2,858 to 7,843 s each on 16 vCPUs (AMD EPYC).", "r²SCAN single point, in our DFT code, 2 runs (85 atoms): 14 to 19 s each on 16 vCPUs (AMD EPYC).", "r²SCAN single point, at the higher cutoff and on the finer mesh, in our DFT code, 6 runs (253 atoms): 289 to 330 s each on 16 vCPUs (AMD EPYC).", "relaxations in r²SCAN and then in HSE06, in our DFT code, 2 runs (85 atoms): 71 to 84 s each on 16 vCPUs (AMD EPYC).", "elastic bands in r²SCAN and then in HSE06, with their ends' relaxations, in our DFT code, 4 runs (85 atoms): 337 to 562 s each on 16 vCPUs (AMD EPYC).", "HSE06 single point, in our DFT code (85 atoms): 55 s on 16 vCPUs (AMD EPYC).", "r²SCAN single points that test a closed shell against spin-polarised states, in our DFT code (253 atoms): 588 s on 16 vCPUs (AMD EPYC).", "r²SCAN and HSE06 single points that test a closed shell against spin-polarised states, in our DFT code, 2 runs (85 atoms): 340 to 359 s each on 16 vCPUs (AMD EPYC)."]}